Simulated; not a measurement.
{"formula": "Sr5Ag2", "space_group": "C2/c", "property": "Bader charges", "method": {"name": "r²SCAN, with Bader's analysis of the density", "program": "our DFT code", "known_error": "In our tests on over 100 crystals, our DFT code's and VASP's mean charges of an element differed by 0.01 e in the median, and by about 0.3 e at most, in perchlorates, where our DFT code's match a calculation with all the electrons."}, "notes": ["Sites are numbered by element in the order of the structure's list, and are given only where an element's atoms differ by 0.05 e or more.", "A Bader charge is not an oxidation state: in a salt it's usually smaller, and in an alloy it also counts how the atoms share the space.", "Our own script averages the atoms' charges, and gives any maximum of the density on a bond between two like atoms of a non-metal or metalloid to those atoms."], "caution": "Some of these results are doubtful; see the notes after them.", "structure": {"cell": {"a": 18.607, "b": 7.501, "c": 8.383, "beta": 97.6}, "sites": [["Sr", "4e", 0, 0.0754, 0.25], ["Sr", "8f", 0.0931, 0.4005, 0.9191], ["Sr", "8f", 0.216, 0.0812, 0.3138], ["Ag", "8f", 0.11, 0.2025, 0.5807]], "relaxed_in": "r²SCAN", "starting_structure": "a calculated one from the Alexandria database"}, "values": {"mean_charges_e": null}, "ground_state": {"method": "r²SCAN", "program": "our DFT code", "energy_above_hull_meV_per_atom": 0, "magnetic_order": "ferromagnetic"}, "notes_on_the_results": {"notes": ["A run for this analysis departs from the ground state's: a moment differs by 0.22 μB. So one of the two isn't converged, or they are in different states. For that reason its figures, which follow, don't count as the crystal's values.", "Bader charges, in e, as each element's mean: Sr +0.96 and Ag −2.41.", "Where an element's atoms differ, their charges by site are: Sr1 +1.09, Sr2 +0.99 and Sr3 +0.87.", "The atoms' regions have mean volumes, in Å³, of: Sr 32.5 and Ag 63.6.", "The remaining notes are on the crystal's structure and ground state.", "DFT often gives a metal weak moments that the real one lacks, so this one's may not be real."]}, "run_times": {"this_property": ["Our DFT code, r²SCAN single point with Bader charges (14 atoms, 162 k-points, spin-polarised): 6.4 min on 16 vCPUs (AMD EPYC)."]}}